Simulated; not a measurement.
{"formula": "Co(C2H8N2)(C2O4)", "space_group": "P-1", "property": "one free layer's structure and bands, and the energy to peel it off the crystal", "method": {"name": "r²SCAN+rVV10, with HSE06 for the gap that is marked so", "program": "dft", "known_error": "Layers with moments or a Hubbard U are all but untested against measurement, and in our tests of r²SCAN+rVV10 on others its exfoliation energies lay within the wide scatter of measurements for three crystals and 35% under the one measurement for a fourth, the gaps of 11 monolayers were on average a fifth narrower than tunnelling spectra give on a substrate (which itself narrows them), and the ionisation energies of three dichalcogenides were within 0.15 eV of the usual values on a substrate, so that with the narrow gaps their affinities came out 0.4 to 0.6 eV too large, while wide-gap BN's ionisation energy was 1.5 eV too small. Those tests were all without HSE06."}, "notes": ["The layers touch through hydrogen atoms and may be held by hydrogen bonds, which hold none of the crystals in our tests.", "The gap is called direct or indirect in the zone of the layer's magnetic cell.", "Here k is in the reciprocal vectors of the layer's cell.", "The layer's values leave out spin–orbit coupling.", "The free layer keeps the order of spins that it has within the crystal, and no other was tried.", "The shortest contact between the crystal's layers is H–O.", "The layer was relaxed with about 14 Å of vacuum between its images, keeping its symmetry, and wasn't tested for distortions or unstable vibrations. Its cell is converged to about 0.3% by its stress, with any steps made between relaxations in fixed cells.", "The space group and the ground state are the bulk crystal's, as are the sizes of the errors in the later notes, though their warnings about the method hold for the layer too.", "The remaining notes are on the crystal's structure and ground state.", "Without a U, the gap in r²SCAN+rVV10 of a compound with moments on an open d shell can be several times too narrow.", "r²SCAN+rVV10 can choose the wrong magnetic order, or give one to a crystal that really has none."], "caution": "Some of these results are doubtful; see the notes after them.", "values": {"exfoliation_energy_meV_per_Å2": 32.7, "exfoliation_energy_meV_per_atom": 67, "layer_band_gap_eV": 1.89, "layer_gap_is_direct": null, "layer_least_direct_gap_eV": 1.89, "layer_least_direct_gap_at": "k = (0.5, −0.5)", "layer_band_gap_hse06_eV": 4.23, "layer_ionisation_energy_eV": 4.99, "layer_electron_affinity_eV": 3.1, "layer_magnetic_order": "antiferromagnetic", "layer_thickness_between_outermost_nuclei_Å": 2.67, "layer_strain_when_freed_percent": {"least": -2.4, "greatest": 5.5}, "layer_spacing_in_the_crystal_Å": 4.08, "shortest_contact_between_layers_Å": 2.11}, "structure": {"free_layer": {"layer_group_in_its_standard_setting": "p-1", "cell": {"a": 8.106, "b": 10.568, "gamma": 110.45}, "columns": ["element", "x", "y", "height_Å", "moment_within_its_sphere_μB"], "atoms": [["N", 0.2081, 0.9163, -0.112, 0.01], ["N", 0.7081, 0.4163, -0.112, -0.01], ["N", 0.2919, 0.5837, 0.112, -0.01], ["N", 0.7919, 0.0838, 0.112, 0.01], ["H", 0.3957, 0.7589, -1.014, 0.0], ["H", 0.8957, 0.2589, -1.014, 0.0], ["H", 0.2674, 0.9488, -1.006, 0.0], ["H", 0.7674, 0.4488, -1.006, 0.0], ["H", 0.0742, 0.719, -0.729, 0.0], ["H", 0.5742, 0.219, -0.729, 0.0], ["H", 0.2086, 0.5312, -0.617, 0.0], ["H", 0.7086, 0.0312, -0.617, 0.0], ["H", 0.2914, 0.9688, 0.617, 0.0], ["H", 0.7914, 0.4688, 0.617, 0.0], ["H", 0.4258, 0.781, 0.729, 0.0], ["H", 0.9258, 0.281, 0.729, 0.0], ["H", 0.2326, 0.5512, 1.006, 0.0], ["H", 0.7326, 0.0512, 1.006, 0.0], ["H", 0.1043, 0.7411, 1.014, 0.0], ["H", 0.6043, 0.2411, 1.014, 0.0], ["Co", 0.0, 0.0, 0.0, 2.56], ["Co", 0.5, 0.5, 0.0, -2.56], ["C", 0.2435, 0.2526, -0.772, 0.0], ["C", 0.7435, 0.7526, -0.772, 0.0], ["C", 0.331, 0.7293, -0.047, 0.0], ["C", 0.831, 0.2293, -0.047, 0.0], ["C", 0.169, 0.7707, 0.047, 0.0], ["C", 0.669, 0.2707, 0.047, 0.0], ["C", 0.2565, 0.2474, 0.772, 0.0], ["C", 0.7565, 0.7474, 0.772, 0.0], ["O", 0.1386, 0.1496, -1.334, 0.04], ["O", 0.6386, 0.6496, -1.334, -0.04], ["O", 0.3378, 0.3599, -1.331, -0.04], ["O", 0.8378, 0.8599, -1.331, 0.04], ["O", 0.1622, 0.1401, 1.331, 0.04], ["O", 0.6622, 0.6401, 1.331, -0.04], ["O", 0.3614, 0.3504, 1.334, -0.04], ["O", 0.8614, 0.8504, 1.334, 0.04]], "relaxed_in": "r²SCAN+rVV10"}, "bulk_crystal": {"cell": {"a": 5.409, "b": 5.468, "c": 5.745, "alpha": 105.33, "beta": 94.31, "gamma": 101.52}, "sites": [["N", "2i", 0.3023, 0.1369, 0.2997], ["H", "2i", 0.2245, 0.8592, 0.4902], ["H", "2i", 0.2514, 0.2725, 0.4353], ["H", "2i", 0.4218, 0.7884, 0.2599], ["H", "2i", 0.4575, 0.2323, 0.2418], ["Co", "1a", 0, 0, 0], ["C", "2i", 0.0974, 0.493, 0.9083], ["C", "2i", 0.3817, 0.9427, 0.4061], ["O", "2i", 0.1632, 0.6895, 0.8332], ["O", "2i", 0.1752, 0.2869, 0.847]], "relaxed_in": "r²SCAN+rVV10", "starting_structure": "a measured one from the Crystallography Open Database"}}, "ground_state": {"method": "r²SCAN+rVV10", "program": "dft", "energy_above_hull_meV_per_atom": 104, "magnetic_order": "antiferromagnetic"}, "notes_on_the_results": {"notes": ["The layer's gap comes out indirect, with its valence top at k = (0.5, −0.5) and its conduction bottom at k = (0.5, 0), but by under 0.1 eV, too little for the method to settle.", "In HSE06, by the DFT code, at the same positions and without spin–orbit coupling, the layer's gap is 4.23 eV. The crystal's gap in HSE06 is 3.73 eV.", "The cell given is the layer's magnetic one, with 2 times the area of its chemical cell.", "The remaining notes are on the crystal's structure and ground state.", "The crystal's relaxation began in space group C2/m with 19 atoms in the primitive cell, and didn't keep that symmetry."]}, "run_times": {"this_property": ["r²SCAN+rVV10 single point, 8 runs (38 atoms, spin-polarised): from 22 s (9 k-points, cell with vacuum) to 38 s (63 k-points) on 16 vCPUs (AMD EPYC), summing to 3.8 min.", "r²SCAN+rVV10 relaxation in a fixed cell, 9 runs (38 atoms, spin-polarised): from 24 s (9 k-points, cell with vacuum, 5 steps) to 44 s (9 k-points, cell with vacuum, 8 steps) on 16 vCPUs (AMD EPYC), summing to 4.7 min.", "r²SCAN+rVV10 single point with band energies, 2 runs (38 atoms, 9 k-points, spin-polarised, cell with vacuum): 42 s (bands at 42 k-points) and 76 s (bands at 57 k-points) on 16 vCPUs (AMD EPYC).", "HSE06 single point with band energies (38 atoms, 4 k-points, bands at 2 k-points, spin-polarised, cell with vacuum): 55 s on 32 vCPUs (AMD EPYC).", "HSE06 single point with band energies (38 atoms, 24 k-points, bands at 5 k-points, spin-polarised): 83 s on 16 vCPUs (AMD EPYC).", "Together these used 3.6 vCPU-hours."]}}